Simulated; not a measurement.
{"formula": "C3H4KN3O4", "space_group": "C2/m", "property": "spin–orbit splittings at the band edges", "method": {"name": "r²SCAN with spin–orbit coupling", "program": "dft", "known_error": "In our tests on 11 semiconductors with no atom heavier than tellurium, r²SCAN's split-off energies were typically 5% under the measured ones (in Carrier and Wei, arXiv:cond-mat/0403409), while its gaps are usually too narrow, and its spin splittings have had only one test against measurement (Sakano et al., arXiv:1205.3005)."}, "notes": ["The bands, and so the gap, were made self-consistent with spin–orbit coupling, with no atom moved.", "The crystal has an inversion, which with time reversal keeps every level twofold, so no band's spins are split.", "Coordinates of k are in the reciprocal axes of the conventional cell.", "The remaining notes are on the crystal's structure and ground state.", "The gap in r²SCAN+rVV10 is typically 20 to 30% too narrow, by our tests."], "structure": {"cell": {"a": 10.832, "b": 16.388, "c": 6.976, "beta": 102.85}, "sites": [["K", "4i", 0.0776, 0, 0.2456], ["K", "4i", 0.4199, 0, 0.2402], ["C", "4g", 0, 0.3193, 0], ["C", "4h", 0, 0.2993, 0.5], ["C", "8j", 0.1015, 0.1697, 0.5968], ["C", "8j", 0.1009, 0.1893, 0.101], ["O", "4g", 0, 0.3943, 0], ["O", "4h", 0, 0.3739, 0.5], ["O", "4i", 0.1923, 0, 0.942], ["O", "4i", 0.3056, 0, 0.5407], ["O", "8j", 0.1962, 0.1548, 0.202], ["O", "8j", 0.1995, 0.1351, 0.6915], ["N", "4g", 0, 0.1478, 0], ["N", "4h", 0, 0.1279, 0.5], ["N", "8j", 0.1004, 0.2742, 0.0961], ["N", "8j", 0.101, 0.254, 0.5959], ["H", "8j", 0.1799, 0.2863, 0.6711], ["H", "8j", 0.1774, 0.3062, 0.1744], ["H", "8j", 0.1978, 0.0476, 0.861], ["H", "8j", 0.2268, 0.4524, 0.4031]], "relaxed_in": "r²SCAN+rVV10", "starting_structure": "a measured one from the Crystallography Open Database"}, "values": {"r²SCAN_gap_without_the_coupling_eV": 5.0, "r²SCAN_gap_with_the_coupling_eV": 5.0, "valence_top_at": "zone-boundary point k = (0, 0, 0.5)", "conduction_bottom_at": "zone-boundary point k = (0, 1, 0)", "valence_spin_splitting_meV": 0, "valence_spin_splitting_coefficient_α_eV_Å": 0, "conduction_spin_splitting_meV": 0, "conduction_spin_splitting_coefficient_α_eV_Å": 0}, "ground_state": {"method": "r²SCAN+rVV10", "program": "dft", "energy_above_hull_meV_per_atom": 1, "magnetic_order": "none"}, "notes_on_the_results": {"notes": ["Without the coupling, neither edge is a threefold level that lies clear of the other bands, so no split-off energy is given."]}, "run_times": {"this_property": ["r²SCAN single point, 2 runs (60 atoms): 9 s (24 k-points) and 16 s (80 k-points) on 16 vCPUs (AMD EPYC).", "r²SCAN single point with band energies, 2 runs (60 atoms, 24 k-points): 17 s (bands at 24 k-points) and 28 s (bands at 51 k-points) on 16 vCPUs (AMD EPYC).", "r²SCAN+SOC single point with band energies (60 atoms, 24 k-points, with a search for the band edges over many further k-points): 50 s on 16 vCPUs (AMD EPYC).", "Together these used 32 vCPU-minutes."]}}